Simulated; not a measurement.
{"formula": "CaPtF6", "space_group": "P-31c", "property": "refractive index and optical absorption", "method": {"name": "r²SCAN by independent particles, moved to HSE06's gap, without excitons, local fields, phonons or spin–orbit coupling", "program": "dft", "known_error": "In our tests on 54 crystals with direct gaps over 1.2 eV, it missed the refractive index measured below the gap by 3% on average, while Abbe numbers were about a quarter too high, and absorption near the edge was often only half the measured."}, "notes": ["If p, d or f levels of Pt form a band edge, spin–orbit coupling mixes them, which can brighten a weak or forbidden transition, though not one that parity forbids.", "If this gap lies between the filled and the empty d levels of Pt, excitations within that shell can absorb light far below it.", "The onsets share the error of HSE06's gap. We have no test on such crystals, and in our tests on nine compounds of Pd, Pt or Ir without moments, none an oxide, fluoride or chloride, HSE06 missed the measured gap by 0.3 eV on average, either way.", "The remaining notes are on the crystal's structure and ground state.", "In our tests on compounds of Rh, Ir, Pd, Pt or Au with oxygen or a halogen, the gap in r²SCAN was typically 30 to 50% narrower than HSE06's, which may itself be too wide.", "With spin–orbit coupling a gap in r²SCAN is usually too narrow, so it needn't be nearer the real one than the gap without."], "caution": "Some of these results are doubtful; see the notes after them.", "structure": {"cell": {"a": 5.175, "c": 9.996}, "sites": [["Ca", "2c", "1/3", "2/3", 0.25], ["Pt", "2b", 0, 0, 0], ["F", "12i", -0.0024, 0.3013, 0.1148]], "relaxed_in": "r²SCAN", "starting_structure": "a calculated one from the Alexandria database"}, "values": {"refractive_index_at_long_wavelengths": 1.59, "electronic_permittivity": 2.51, "refractive_index_at_589_nm": 1.6, "refractive_index_at_589_nm_by_polarisation": {"across c": 1.6, "along c": 1.62}, "birefringence_at_long_wavelengths": 0.019, "birefringence_at_589_nm": 0.02, "abbe_number": 51, "onset_of_direct_absorption_at_1_per_μm_eV": 5.1, "onset_above_band_gap_eV": 0.24, "onset_of_direct_absorption_at_10_per_μm_eV": 7.36, "direct_absorption_at_589_nm_per_μm": 0, "efficiency_of_an_ideal_solar_cell_0.5_μm_thick_by_direct_absorption_percent": 0.0}, "ground_state": {"method": "r²SCAN", "program": "dft", "energy_above_hull_meV_per_atom": 0, "magnetic_order": "none"}, "notes_on_the_results": {"notes": ["Every transition is moved up by 1.70 eV, which makes the least direct gap 4.86 eV, as in HSE06. That is also its band gap.", "The transition across r²SCAN's least direct gap, at M, is forbidden or nearly so: its Kane energy 2|p|²/m is under 0.01 eV. No transition at that point up to 3.0 eV higher has a mean Kane energy of 1 eV.", "The polarisations' onsets lie close together: their spread, from where one reaches 1 per μm to where all do, is 0.01 eV.", "Up to 12 eV, the mean ε₂, smoothed, has peaks of 0.27 at 5.3 eV, 3.4 at 8.0 eV, 13 at 9.1 eV and 0.71 at 10.3 eV.", "Spin–orbit coupling, which is left out, narrows the least direct gap by 0.15 eV, and may move the onsets by as much."]}, "run_times": {"this_property": ["HSE06 single point (16 atoms, 32 k-points): 14 s on 16 vCPUs (AMD EPYC).", "r²SCAN single point with independent-particle optics, 2 runs (16 atoms, 75 k-points): 13 s (1 k-point for the optics, 46 empty bands) and 4.2 min (70 empty bands) on 4 vCPUs (AMD EPYC).", "Together these used 21 vCPU-minutes."]}}